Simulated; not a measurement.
{"formula": "(H3O)2LiTiF6", "space_group": "C2/m", "property": "magnetic ground state among collinear orders", "method": {"name": "r²SCAN+U+rVV10 (U = 1.4 eV on Ti)", "program": "dft", "known_error": "On oxides and halides with a U in our tests, it told rightly whether a magnet has a net moment or is an antiferromagnet in 158 of 184, missed measured ordered moments by 0.3 μB on average, and gave an order to 10 of 11 that really have none. Its competing phases and elements may have used any of our builds. Put on one zero, their energies agreed within 0.13 meV per atom in nine of ten, but about one magnetic run in fifty ended in another state."}, "notes": ["The moments are spins alone, and a site's is that within a sphere whose radius is about 0.4 of its atom's shortest bond.", "In our tests on five chlorides and bromides, the gap in r²SCAN with a U was up to 1.5 eV too narrow. We have tested no fluoride, whose gap may be several eV too narrow.", "A U can give moments to a compound with one d electron that really has none, as it does the metal SrVO₃, and VO₂, whose ions really pair."], "caution": "Some of these results are doubtful; see the notes after them.", "structure": {"cell": {"a": 7.808, "b": 6.871, "c": 5.99, "beta": 112.94}, "sites": [["Li", "2a", 0, 0, 0], ["Ti", "2c", 0, 0, 0.5], ["O", "4i", 0.3225, 0, 0.2174], ["H", "4i", 0.3048, 0, 0.3784], ["H", "8j", 0.1066, 0.375, 0.7883], ["F", "4i", 0.2634, 0, 0.5901], ["F", "8j", 0.0251, 0.1871, 0.7701]], "relaxed_in": "r²SCAN+U+rVV10 (U = 1.4 eV on Ti)", "starting_structure": "a calculated one from the Alexandria database"}, "values": {"magnetic_order": "ferromagnetic", "kind_of_order_is_decided_in_this_method": false, "net_moment_μB_per_formula_unit": 1.0, "magnetisation_T": 0.079, "site_moments_μB": {"Ti": 0.7}}, "ground_state": {"method": "r²SCAN+U+rVV10", "program": "dft", "energy_above_hull_meV_per_atom": 40}, "notes_on_the_results": {"notes": ["The lowest orders that were compared lie within 1 meV per magnetic atom of each other, so in this method the crystal would order only below about 10 K, if at all, unless other pairs of spins couple more strongly.", "The crystal's relaxation moved far from the starting structure.", "The magnetic order is undecided, since the lowest states are too close to rank with confidence. One of them has opposed spins and no net moment, and the values are for another.", "This is the lowest state found from 11 collinear starts. With the full k-points, and relaxed only where that promised a gain, the best other state, in which the share of Ti–Ti pairs that are opposed is all at 5.20 Å and all at 5.99 Å, lies within 0.1 meV per Ti of it. The gap depends on the order: in r²SCAN+U+rVV10 and on the same k-points, another state, with opposed spins and no net moment, has a gap that is 0.06 eV wider.", "The electrons with a U may settle in several states, and this is the lowest that a search found in this cell."]}}